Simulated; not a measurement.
{"formula": "In2Ga4O9", "space_group": "P-3c1", "property": "refractive index and optical absorption", "method": {"name": "r²SCAN by independent particles, moved to HSE06's gap, without excitons, local fields, phonons or spin–orbit coupling", "program": "dft", "known_error": "In our tests on 54 crystals with direct gaps over 1.2 eV, it missed the refractive index measured below the gap by 3% on average, while Abbe numbers were about a quarter too high, and absorption near the edge was often only half the measured."}, "notes": ["The onsets share the error of HSE06's gap. In our tests on 31 oxides and halides of Zn, Cd, Ga, In, Ge, Sn or Sb, HSE06's gap was nearly always narrower than the measured one, by 0.55 eV on average.", "The remaining notes are on the crystal's structure and ground state.", "The gap in r²SCAN is typically 20 to 30% too narrow, by our tests."], "structure": {"cell": {"a": 5.158, "c": 13.838}, "sites": [["In", "4c", 0, 0, 0.1397], ["Ga", "4d", "1/3", "2/3", 0.019], ["Ga", "4d", "1/3", "2/3", 0.3108], ["O", "6f", 0.6785, 0, 0.25], ["O", "12g", 0.0295, 0.3876, 0.419]], "relaxed_in": "r²SCAN", "starting_structure": "a calculated one from the Alexandria database"}, "values": {"refractive_index_at_long_wavelengths": 1.96, "electronic_permittivity": 3.84, "refractive_index_at_589_nm": 2.0, "refractive_index_at_589_nm_by_polarisation": {"across c": 2.01, "along c": 1.98}, "birefringence_at_long_wavelengths": 0.033, "birefringence_at_589_nm": 0.033, "abbe_number": 35, "onset_of_direct_absorption_at_1_per_μm_eV": 4.06, "onset_above_band_gap_eV": 0.34, "onset_of_direct_absorption_at_10_per_μm_eV": 4.85, "direct_absorption_at_589_nm_per_μm": 0, "efficiency_of_an_ideal_solar_cell_0.5_μm_thick_by_direct_absorption_percent": 0.0}, "ground_state": {"method": "r²SCAN", "program": "dft", "energy_above_hull_meV_per_atom": 51, "magnetic_order": "none"}, "notes_on_the_results": {"notes": ["Every transition is moved up by 1.02 eV, which makes the least direct gap 3.78 eV, as in HSE06. The band gap in HSE06 is 3.71 eV, and without phonons nothing is absorbed between the two.", "The transition across r²SCAN's least direct gap, at Γ, is forbidden or nearly so: its Kane energy 2|p|²/m is under 0.01 eV. The first transition at that point whose mean Kane energy is 1 eV or more lies 0.24 eV higher.", "The polarisations' onsets lie close together: their spread, from where one reaches 1 per μm to where all do, is 0.06 eV.", "Up to 11 eV, the mean ε₂, smoothed, has a peak of 4.2 at 8.3 eV."]}, "run_times": {"this_property": ["HSE06 single point with band energies (30 atoms, 36 k-points, bands at 3 k-points): 30 s on 16 vCPUs (AMD EPYC).", "r²SCAN single point with independent-particle optics, 2 runs (30 atoms, 72 k-points): 30 s (1 k-point for the optics, 44 empty bands) and 27 min (76 empty bands) on 4 vCPUs (AMD EPYC).", "Together these used 2.0 vCPU-hours."]}}